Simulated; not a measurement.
{"formula": "Y4FeGa6Ge6", "space_group": "Im-3m", "property": "orbital make-up of the electronic states", "method": {"name": "r²SCAN, with Löwdin's projections of the states", "program": "our DFT code", "known_error": "In our tests on 61 crystals, our DFT code and VASP agreed within 0.05 eV on a centre and 1 point on a share nine times in ten, but another choice of orbitals often changes a share by 10 to 60% of itself, and typically moves a centre by 0.1 eV, or by 0.3 for an early metal's d and 0.7 for a metal's p."}, "notes": ["Our DFT code projects the states on free atoms' orbitals, made orthogonal by Löwdin's method, and our own script averages over energy, so counts and shares are approximate.", "A shell's centre is the mean energy of the middle 80% of its filled states, over all its element's atoms, and its marks are the means around their 10% and 90% points. Its count includes its share of the bonds, so a formally empty shell has one too.", "Energies are from the Fermi level, and states are counted down to −12 eV, or −17 for Y 4d, Ga 4s, Ga 4p, Ge 4s and Ge 4p. A shell may have gaps between its marks, so its centre is a mean and needn't be a level. Weight in a distant band can pull a mark far out, and the centre too.", "Densities of states are of both spins, and are converged to about 5%, except beside narrow peaks and in dips. Those at the Fermi level are averaged over about 0.1 eV, so beside a steep edge they take in its tail.", "The rest of the states lies in shells that aren't named, such as most elements' outer s, or in no orbital, as between the atoms. Most metals' empty p shells aren't projected on, so their neighbours' counts and shares take in part of that weight.", "The d shell of Y is wide enough to take in part of the neighbours' states, so its weight in the filled states and at the Fermi level can be too high.", "The remaining notes are on the crystal's structure and ground state.", "r²SCAN puts the magnetic metals Cr, Fe and Co too low in energy beside many of their compounds, so one that has been made can seem unstable, most of all where that element is among its competing phases.", "r²SCAN can give a metal moments that are too large, or that the real one lacks, and can choose the wrong order."], "structure": {"cell": {"a": 8.594}, "sites": [["Y", "8c", 0.25, 0.25, 0.25], ["Fe", "2a", 0, 0, 0], ["Ga", "12d", 0.25, 0, 0.5], ["Ge", "12e", 0.2916, 0, 0]], "relaxed_in": "r²SCAN", "starting_structure": "a calculated one from the Materials Project"}, "values": {"filled_shells": {"Y 4d": {"electrons_per_atom": 2.3, "centre_eV": -3.22, "lower_mark_eV": -8.2, "upper_mark_eV": -0.6}, "Fe 3d": {"electrons_per_atom": 6.8, "centre_eV": -2.59, "lower_mark_eV": -4.3, "upper_mark_eV": -0.6}, "Ga 4s": {"electrons_per_atom": 1.1, "centre_eV": -6.21, "lower_mark_eV": -10.6, "upper_mark_eV": -1.4}, "Ga 4p": {"electrons_per_atom": 1.9, "centre_eV": -4.16, "lower_mark_eV": -10.0, "upper_mark_eV": -1.0}, "Ge 4s": {"electrons_per_atom": 1.4, "centre_eV": -8.69, "lower_mark_eV": -11.1, "upper_mark_eV": -3.6}, "Ge 4p": {"electrons_per_atom": 2.7, "centre_eV": -3.46, "lower_mark_eV": -7.3, "upper_mark_eV": -1.0}}, "states_at_the_fermi_level_per_eV_per_atom": 0.31, "mean_states_per_eV_per_atom_in_ranges_from_the_fermi_level": {"−1.5 to 0 eV": 0.37, "−0.3 to 0 eV": 0.32, "0 to 0.3 eV": 0.35, "0 to 1.5 eV": 0.46}, "shares_at_the_fermi_level_percent": {"Y 4d": 26, "Ge 4p": 25, "Ga 4p": 18, "Fe 3d": 14, "Ga 4s": 7, "Ge 4s": 6, "the rest": 5}, "states_at_the_fermi_level_per_eV_per_atom_of_its_element": {"Y 4d": 0.34, "Fe 3d": 0.73, "Ga 4s": 0.065, "Ga 4p": 0.16, "Ge 4s": 0.053, "Ge 4p": 0.22}}, "ground_state": {"method": "r²SCAN", "program": "our DFT code", "energy_above_hull_meV_per_atom": 79, "magnetic_order": "antiferromagnetic"}, "notes_on_the_results": {"notes": ["Within 1.5 eV of the Fermi level the density of states, per eV and atom and averaged over about 0.1 eV, is highest (0.69) at +1.15 eV. Within 1.5 eV of the Fermi level it is lowest (0.29) at +0.45 eV."]}, "run_times": {"this_property": ["Our DFT code, r²SCAN single point with density of states (34 atoms, 4×4×4 k-mesh, 8×8×8 k-mesh for the density of states, spin-polarised): 98 s on 16 vCPUs (Intel Xeon)."]}}